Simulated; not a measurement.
{"series": "XPS shifts: oxygen vacancies in amorphous In–Ga–Zn oxides in which Zn is 1/6 of the cations", "what_changes": "how much of the rest is Ga, in place of In, and the rate of cooling where the members' names differ in it", "about": "These values are gathered from the members' own records, and the series may have further members that aren't given here. A pair of members is compared in the methods that have both. The methods disagree on it if two put it in opposite orders, each by more than any stated margin, and it's otherwise too close to tell if one is within that margin. Signs are counted likewise. A percentage is null where the mean size is within the margin. Agreement between methods doesn't show that they're right.", "quantities": [{"quantity": "the mean over a film of the In 3d shift of a metal with a share of the trapped electrons at charge 0, with the hole, in eV", "methods_and_checks": ["Plane-wave PAW DFT in VASP 6.6.1, with the potentials In_d, Ga_d_GW, Zn, O and H, at 450 eV, in a periodic amorphous cell of about 72 metal atoms, made self-consistent at the one k-point (¼, ¼, ¼). Each run begins with a rough one in PBEsol, which in a charged cell gives a BRMIX warning, as it starts from neutral atoms. Every run is a single point at a structure that r²SCAN relaxed in our DFT code, in a cell that a learned potential had quenched. A defect's structure is a minimum from a search about one site. It needn't be the lowest there, nor its charge the stable one. The cell has one defect for about 100 O, and a uniform background cancels any charge. Its O are matched to the perfect film's by the least movement, which also names any vacant site, and a distance from the defect is from the nearest of that site and its H. r²SCAN and LAK are meta-GGAs, and HSE06 is a screened hybrid. A shift is a core electron's binding energy, as XPS sees it, less its element's mean in the perfect cell. An initial-state shift has no hole, and is that of the depth of r²SCAN's 1s level, for the metals too. A shift with the hole comes from the cost in total energy of taking an electron from one atom's O 1s, In 3d, Ga 2p or Zn 2p shell and out of the cell, while the valence electrons relax, without spin, and the atoms and the other core electrons are held. That cost less the 1s level's depth is set against its mean over eight O, or two atoms of that metal, drawn at random from the perfect cell, and the difference is added to the initial-state shift. A defect's cell is aligned with the perfect one on the levels of the half of the atoms that lie furthest from the defect. The atoms described are any hydroxyl's O, the nearest metal to any H on metal and, where electrons are trapped, the nearby metal or pair of metals whose spheres gain most s electrons in r²SCAN. Beside an H, those must also match the metals that hold the electrons in our DFT code. If that leaves no O or no metal, the most changed one is added, which is that within 4 Å whose 1s level the defect moves most, up or down. In, Ga and Zn count as bonded to O within 2.65, 2.35 and 2.5 Å, and to H within 2.45, 2.2 and 2.25, and H to O within 1.3. An initial-state shift can have the wrong sign beside a defect: in our first 450 or so defects, r²SCAN's hole added 0.4 to 1.0 eV at a hydroxyl, and took 0.3 to 1.0 eV from a metal with trapped electrons, 0.2 ± 0.1 from a hydride's metal and 0.1 ± 0.2 from an O beside a vacancy. Beside a charged defect that was alone, with no free carriers, the shifts would be roughly 0.2 eV higher for each positive charge and lower for each negative one, which can be 100% of them, and that isn't added. The few drawn atoms leave the zero of the shifts with a hole unsure by about 0.04 eV, or 8% of a shift of 0.5 eV. In five defects' cells, a cutoff of 600 eV or four k-points moved r²SCAN's shifts by at most 0.01 eV, or 2% of their mean size. Between gases, such shifts were within about 5% of those of PySCF with all electrons, though each metal had only two or three gases. No larger cell was tried, and no second code has repeated a film. Against hydroxyls' measured O 1s shifts in eight crystalline hydroxides and oxyhydroxides, r²SCAN's were 14% (0.16 eV) off on average, mostly too small, which passes our bar of 25%. LAK's and HSE06's were 12% off. In amorphous InGaZnO₄, ZnGa₂O₄ and ZnAl₂O₄, seven separations of O 1s from a metal's line, less the same in that metal's own oxide, were 92% (0.23 eV) off in r²SCAN, which misses that bar, though the sources themselves scatter by 0.1 to 0.3 eV. The shifts of metal–metal bonds in GaSe and InSe had the right sign and were 33% too small, but are too few for a test. No shift at a vacancy or a hydride was checked. Sites with no such form, which can be most of them, give no value. Two sites that lead to one form count once, and a quantity is over those that have it in all its methods. The methods share their atoms, so they can agree on a difference that is only the sample's scatter."], "members": [{"member": "In:Ga:Zn = 5:0:1, cooled at 30 K/ps", "note": "Over 32 values, with a standard error of about 0.05. In 4, the form relaxes to another structure in HSE06. In 18, the form is shallow in r²SCAN, and may ionise in a larger cell. In 4, the form leaves a lasting rearrangement of the film.", "r²SCAN": -0.24, "LAK": -0.28, "HSE06": -0.3}, {"member": "In:Ga:Zn = 4:1:1, cooled at 10 K/ps", "note": "Over 36 values, with a standard error of about 0.04. In 2, the form relaxes to another structure in HSE06. In 10, the form is shallow in r²SCAN, and may ionise in a larger cell. In 6, the form leaves a lasting rearrangement of the film.", "r²SCAN": -0.24, "LAK": -0.27, "HSE06": -0.3}, {"member": "In:Ga:Zn = 3:2:1, cooled at 10 K/ps", "note": "Over 28 values, with a standard error of about 0.06. In 4, the form relaxes to another structure in HSE06. In 5, the form is shallow in r²SCAN, and may ionise in a larger cell. In 1, the form leaves a lasting rearrangement of the film.", "r²SCAN": -0.38, "LAK": -0.39, "HSE06": -0.46}, {"member": "In:Ga:Zn = 2:3:1, cooled at 10 K/ps", "note": "Over 26 values, with a standard error of about 0.06. In 1, the form is shallow in r²SCAN, and may ionise in a larger cell. In 2, the form leaves a lasting rearrangement of the film.", "r²SCAN": -0.39, "LAK": -0.4, "HSE06": -0.44}, {"member": "In:Ga:Zn = 1:4:1, cooled at 10 K/ps", "note": "Over 10 values, with a standard error of about 0.13. In 3, the form leaves a lasting rearrangement of the film. In 1, the form is shallow in r²SCAN, and may ionise in a larger cell.", "r²SCAN": -0.29, "LAK": -0.28, "HSE06": -0.35}], "agreement": {"margin": 0.18, "all methods": {"on_each_member's_sign": {"agree": 5, "disagree": 0}, "on_each_pair's_order": {"agree": 0, "disagree": 0, "too_close_to_tell": 10}}, "LAK against r²SCAN": {"on_each_member's_sign": {"agree": 5, "disagree": 0}, "on_each_pair's_order": {"agree": 0, "disagree": 0, "too_close_to_tell": 10}, "mean_difference": -0.016, "mean_absolute_difference_as_percent_of_the_mean_size": 6.5, "mean_absolute_difference_in_changes_between_members_as_percent_of_their_mean_size": null}, "HSE06 against r²SCAN": {"on_each_member's_sign": {"agree": 5, "disagree": 0}, "on_each_pair's_order": {"agree": 0, "disagree": 0, "too_close_to_tell": 10}, "mean_difference": -0.062, "mean_absolute_difference_as_percent_of_the_mean_size": 20.1, "mean_absolute_difference_in_changes_between_members_as_percent_of_their_mean_size": null}}}, {"quantity": "the mean over a film of the In 3d shift of the most changed metal within 4 Å at charge +2, with the hole, in eV", "methods_and_checks": ["Plane-wave PAW DFT in VASP 6.6.1, with the potentials In_d, Ga_d_GW, Zn, O and H, at 450 eV, in a periodic amorphous cell of about 72 metal atoms, made self-consistent at the one k-point (¼, ¼, ¼). Each run begins with a rough one in PBEsol, which in a charged cell gives a BRMIX warning, as it starts from neutral atoms. Every run is a single point at a structure that r²SCAN relaxed in our DFT code, in a cell that a learned potential had quenched. A defect's structure is a minimum from a search about one site. It needn't be the lowest there, nor its charge the stable one. The cell has one defect for about 100 O, and a uniform background cancels any charge. Its O are matched to the perfect film's by the least movement, which also names any vacant site, and a distance from the defect is from the nearest of that site and its H. r²SCAN and LAK are meta-GGAs, and HSE06 is a screened hybrid. A shift is a core electron's binding energy, as XPS sees it, less its element's mean in the perfect cell. An initial-state shift has no hole, and is that of the depth of r²SCAN's 1s level, for the metals too. A shift with the hole comes from the cost in total energy of taking an electron from one atom's O 1s, In 3d, Ga 2p or Zn 2p shell and out of the cell, while the valence electrons relax, without spin, and the atoms and the other core electrons are held. That cost less the 1s level's depth is set against its mean over eight O, or two atoms of that metal, drawn at random from the perfect cell, and the difference is added to the initial-state shift. A defect's cell is aligned with the perfect one on the levels of the half of the atoms that lie furthest from the defect. The atoms described are any hydroxyl's O, the nearest metal to any H on metal and, where electrons are trapped, the nearby metal or pair of metals whose spheres gain most s electrons in r²SCAN. Beside an H, those must also match the metals that hold the electrons in our DFT code. If that leaves no O or no metal, the most changed one is added, which is that within 4 Å whose 1s level the defect moves most, up or down. In, Ga and Zn count as bonded to O within 2.65, 2.35 and 2.5 Å, and to H within 2.45, 2.2 and 2.25, and H to O within 1.3. An initial-state shift can have the wrong sign beside a defect: in our first 450 or so defects, r²SCAN's hole added 0.4 to 1.0 eV at a hydroxyl, and took 0.3 to 1.0 eV from a metal with trapped electrons, 0.2 ± 0.1 from a hydride's metal and 0.1 ± 0.2 from an O beside a vacancy. Beside a charged defect that was alone, with no free carriers, the shifts would be roughly 0.2 eV higher for each positive charge and lower for each negative one, which can be 100% of them, and that isn't added. The few drawn atoms leave the zero of the shifts with a hole unsure by about 0.04 eV, or 8% of a shift of 0.5 eV. In five defects' cells, a cutoff of 600 eV or four k-points moved r²SCAN's shifts by at most 0.01 eV, or 2% of their mean size. Between gases, such shifts were within about 5% of those of PySCF with all electrons, though each metal had only two or three gases. No larger cell was tried, and no second code has repeated a film. Against hydroxyls' measured O 1s shifts in eight crystalline hydroxides and oxyhydroxides, r²SCAN's were 14% (0.16 eV) off on average, mostly too small, which passes our bar of 25%. LAK's and HSE06's were 12% off. In amorphous InGaZnO₄, ZnGa₂O₄ and ZnAl₂O₄, seven separations of O 1s from a metal's line, less the same in that metal's own oxide, were 92% (0.23 eV) off in r²SCAN, which misses that bar, though the sources themselves scatter by 0.1 to 0.3 eV. The shifts of metal–metal bonds in GaSe and InSe had the right sign and were 33% too small, but are too few for a test. No shift at a vacancy or a hydride was checked. Sites with no such form, which can be most of them, give no value. Two sites that lead to one form count once, and a quantity is over those that have it in all its methods. The methods share their atoms, so they can agree on a difference that is only the sample's scatter."], "members": [{"member": "In:Ga:Zn = 5:0:1, cooled at 30 K/ps", "note": "Over 28 values, with a standard error of about 0.05. In 7, the form lies over another that a wider search found at its site. In 6, the form leaves a lasting rearrangement of the film. In 1, the form relaxes to another structure in HSE06.", "r²SCAN": 0.31, "LAK": 0.31, "HSE06": 0.36}, {"member": "In:Ga:Zn = 4:1:1, cooled at 10 K/ps", "note": "Over 22 values, with a standard error of about 0.08. In 12, the form leaves a lasting rearrangement of the film. In 3, the form lies over another that a wider search found at its site.", "r²SCAN": 0.42, "LAK": 0.43, "HSE06": 0.47}, {"member": "In:Ga:Zn = 3:2:1, cooled at 10 K/ps", "note": "Over 18 values, with a standard error of about 0.04. In 3, the form lies over another that a wider search found at its site. In 2, the form leaves a lasting rearrangement of the film. In 1, the form relaxes to another structure in HSE06.", "r²SCAN": 0.44, "LAK": 0.44, "HSE06": 0.49}, {"member": "In:Ga:Zn = 2:3:1, cooled at 10 K/ps", "note": "Over 14 values, with a standard error of about 0.10. In 5, the form leaves a lasting rearrangement of the film. In 4, the form lies over another that a wider search found at its site.", "r²SCAN": 0.5, "LAK": 0.51, "HSE06": 0.56}, {"member": "In:Ga:Zn = 1:4:1, cooled at 10 K/ps", "note": "Over 5 values, with a standard error of about 0.14. In 1, the form leaves a lasting rearrangement of the film.", "r²SCAN": 0.29, "LAK": 0.28, "HSE06": 0.34}], "agreement": {"margin": 0.19, "all methods": {"on_each_member's_sign": {"agree": 5, "disagree": 0}, "on_each_pair's_order": {"agree": 1, "disagree": 0, "too_close_to_tell": 9}}, "LAK against r²SCAN": {"on_each_member's_sign": {"agree": 5, "disagree": 0}, "on_each_pair's_order": {"agree": 1, "disagree": 0, "too_close_to_tell": 9}, "mean_difference": 0.002, "mean_absolute_difference_as_percent_of_the_mean_size": 1.5, "mean_absolute_difference_in_changes_between_members_as_percent_of_their_mean_size": null}, "HSE06 against r²SCAN": {"on_each_member's_sign": {"agree": 5, "disagree": 0}, "on_each_pair's_order": {"agree": 1, "disagree": 0, "too_close_to_tell": 9}, "mean_difference": 0.052, "mean_absolute_difference_as_percent_of_the_mean_size": 13.3, "mean_absolute_difference_in_changes_between_members_as_percent_of_their_mean_size": null}}}, {"quantity": "the mean over a film of the O 1s shift of the most changed O within 4 Å at charge +2, with the hole, in eV", "methods_and_checks": ["Plane-wave PAW DFT in VASP 6.6.1, with the potentials In_d, Ga_d_GW, Zn, O and H, at 450 eV, in a periodic amorphous cell of about 72 metal atoms, made self-consistent at the one k-point (¼, ¼, ¼). Each run begins with a rough one in PBEsol, which in a charged cell gives a BRMIX warning, as it starts from neutral atoms. Every run is a single point at a structure that r²SCAN relaxed in our DFT code, in a cell that a learned potential had quenched. A defect's structure is a minimum from a search about one site. It needn't be the lowest there, nor its charge the stable one. The cell has one defect for about 100 O, and a uniform background cancels any charge. Its O are matched to the perfect film's by the least movement, which also names any vacant site, and a distance from the defect is from the nearest of that site and its H. r²SCAN and LAK are meta-GGAs, and HSE06 is a screened hybrid. A shift is a core electron's binding energy, as XPS sees it, less its element's mean in the perfect cell. An initial-state shift has no hole, and is that of the depth of r²SCAN's 1s level, for the metals too. A shift with the hole comes from the cost in total energy of taking an electron from one atom's O 1s, In 3d, Ga 2p or Zn 2p shell and out of the cell, while the valence electrons relax, without spin, and the atoms and the other core electrons are held. That cost less the 1s level's depth is set against its mean over eight O, or two atoms of that metal, drawn at random from the perfect cell, and the difference is added to the initial-state shift. A defect's cell is aligned with the perfect one on the levels of the half of the atoms that lie furthest from the defect. The atoms described are any hydroxyl's O, the nearest metal to any H on metal and, where electrons are trapped, the nearby metal or pair of metals whose spheres gain most s electrons in r²SCAN. Beside an H, those must also match the metals that hold the electrons in our DFT code. If that leaves no O or no metal, the most changed one is added, which is that within 4 Å whose 1s level the defect moves most, up or down. In, Ga and Zn count as bonded to O within 2.65, 2.35 and 2.5 Å, and to H within 2.45, 2.2 and 2.25, and H to O within 1.3. An initial-state shift can have the wrong sign beside a defect: in our first 450 or so defects, r²SCAN's hole added 0.4 to 1.0 eV at a hydroxyl, and took 0.3 to 1.0 eV from a metal with trapped electrons, 0.2 ± 0.1 from a hydride's metal and 0.1 ± 0.2 from an O beside a vacancy. Beside a charged defect that was alone, with no free carriers, the shifts would be roughly 0.2 eV higher for each positive charge and lower for each negative one, which can be 100% of them, and that isn't added. The few drawn atoms leave the zero of the shifts with a hole unsure by about 0.04 eV, or 8% of a shift of 0.5 eV. In five defects' cells, a cutoff of 600 eV or four k-points moved r²SCAN's shifts by at most 0.01 eV, or 2% of their mean size. Between gases, such shifts were within about 5% of those of PySCF with all electrons, though each metal had only two or three gases. No larger cell was tried, and no second code has repeated a film. Against hydroxyls' measured O 1s shifts in eight crystalline hydroxides and oxyhydroxides, r²SCAN's were 14% (0.16 eV) off on average, mostly too small, which passes our bar of 25%. LAK's and HSE06's were 12% off. In amorphous InGaZnO₄, ZnGa₂O₄ and ZnAl₂O₄, seven separations of O 1s from a metal's line, less the same in that metal's own oxide, were 92% (0.23 eV) off in r²SCAN, which misses that bar, though the sources themselves scatter by 0.1 to 0.3 eV. The shifts of metal–metal bonds in GaSe and InSe had the right sign and were 33% too small, but are too few for a test. No shift at a vacancy or a hydride was checked. Sites with no such form, which can be most of them, give no value. Two sites that lead to one form count once, and a quantity is over those that have it in all its methods. The methods share their atoms, so they can agree on a difference that is only the sample's scatter."], "members": [{"member": "In:Ga:Zn = 5:0:1, cooled at 30 K/ps", "note": "Over 34 values, with a standard error of about 0.07. In 8, the form lies over another that a wider search found at its site. In 7, the form leaves a lasting rearrangement of the film. In 1, the form relaxes to another structure in HSE06.", "r²SCAN": 0.33, "LAK": 0.35, "HSE06": 0.35}, {"member": "In:Ga:Zn = 4:1:1, cooled at 10 K/ps", "note": "Over 31 values, with a standard error of about 0.08. In 14, the form leaves a lasting rearrangement of the film. In 5, the form lies over another that a wider search found at its site.", "r²SCAN": 0.35, "LAK": 0.37, "HSE06": 0.37}, {"member": "In:Ga:Zn = 3:2:1, cooled at 10 K/ps", "note": "Over 36 values, with a standard error of about 0.09. In 7, the form lies over another that a wider search found at its site. In 11, the form leaves a lasting rearrangement of the film. In 1, the form relaxes to another structure in HSE06.", "r²SCAN": 0.38, "LAK": 0.39, "HSE06": 0.41}, {"member": "In:Ga:Zn = 2:3:1, cooled at 10 K/ps", "note": "Over 36 values, with a standard error of about 0.08. In 15, the form leaves a lasting rearrangement of the film. In 6, the form lies over another that a wider search found at its site.", "r²SCAN": 0.4, "LAK": 0.41, "HSE06": 0.42}, {"member": "In:Ga:Zn = 1:4:1, cooled at 10 K/ps", "note": "Over 34 values, with a standard error of about 0.09. In 18, the form leaves a lasting rearrangement of the film. In 3, the form lies over another that a wider search found at its site.", "r²SCAN": 0.27, "LAK": 0.28, "HSE06": 0.29}, {"member": "In:Ga:Zn = 0:5:1, cooled at 10 K/ps", "note": "Over 35 values, with a standard error of about 0.08. In 16, the form leaves a lasting rearrangement of the film. In 9, the form lies over another that a wider search found at its site.", "r²SCAN": 0.5, "LAK": 0.51, "HSE06": 0.52}], "agreement": {"margin": 0.12, "all methods": {"on_each_member's_sign": {"agree": 6, "disagree": 0}, "on_each_pair's_order": {"agree": 4, "disagree": 0, "too_close_to_tell": 11}}, "LAK against r²SCAN": {"on_each_member's_sign": {"agree": 6, "disagree": 0}, "on_each_pair's_order": {"agree": 4, "disagree": 0, "too_close_to_tell": 11}, "mean_difference": 0.0133, "mean_absolute_difference_as_percent_of_the_mean_size": 3.6, "mean_absolute_difference_in_changes_between_members_as_percent_of_their_mean_size": null}, "HSE06 against r²SCAN": {"on_each_member's_sign": {"agree": 6, "disagree": 0}, "on_each_pair's_order": {"agree": 4, "disagree": 0, "too_close_to_tell": 11}, "mean_difference": 0.0217, "mean_absolute_difference_as_percent_of_the_mean_size": 5.8, "mean_absolute_difference_in_changes_between_members_as_percent_of_their_mean_size": null}}}, {"quantity": "the mean over a film of the O 1s shift of the most changed O within 4 Å at charge 0, with the hole, in eV", "methods_and_checks": ["Plane-wave PAW DFT in VASP 6.6.1, with the potentials In_d, Ga_d_GW, Zn, O and H, at 450 eV, in a periodic amorphous cell of about 72 metal atoms, made self-consistent at the one k-point (¼, ¼, ¼). Each run begins with a rough one in PBEsol, which in a charged cell gives a BRMIX warning, as it starts from neutral atoms. Every run is a single point at a structure that r²SCAN relaxed in our DFT code, in a cell that a learned potential had quenched. A defect's structure is a minimum from a search about one site. It needn't be the lowest there, nor its charge the stable one. The cell has one defect for about 100 O, and a uniform background cancels any charge. Its O are matched to the perfect film's by the least movement, which also names any vacant site, and a distance from the defect is from the nearest of that site and its H. r²SCAN and LAK are meta-GGAs, and HSE06 is a screened hybrid. A shift is a core electron's binding energy, as XPS sees it, less its element's mean in the perfect cell. An initial-state shift has no hole, and is that of the depth of r²SCAN's 1s level, for the metals too. A shift with the hole comes from the cost in total energy of taking an electron from one atom's O 1s, In 3d, Ga 2p or Zn 2p shell and out of the cell, while the valence electrons relax, without spin, and the atoms and the other core electrons are held. That cost less the 1s level's depth is set against its mean over eight O, or two atoms of that metal, drawn at random from the perfect cell, and the difference is added to the initial-state shift. A defect's cell is aligned with the perfect one on the levels of the half of the atoms that lie furthest from the defect. The atoms described are any hydroxyl's O, the nearest metal to any H on metal and, where electrons are trapped, the nearby metal or pair of metals whose spheres gain most s electrons in r²SCAN. Beside an H, those must also match the metals that hold the electrons in our DFT code. If that leaves no O or no metal, the most changed one is added, which is that within 4 Å whose 1s level the defect moves most, up or down. In, Ga and Zn count as bonded to O within 2.65, 2.35 and 2.5 Å, and to H within 2.45, 2.2 and 2.25, and H to O within 1.3. An initial-state shift can have the wrong sign beside a defect: in our first 450 or so defects, r²SCAN's hole added 0.4 to 1.0 eV at a hydroxyl, and took 0.3 to 1.0 eV from a metal with trapped electrons, 0.2 ± 0.1 from a hydride's metal and 0.1 ± 0.2 from an O beside a vacancy. Beside a charged defect that was alone, with no free carriers, the shifts would be roughly 0.2 eV higher for each positive charge and lower for each negative one, which can be 100% of them, and that isn't added. The few drawn atoms leave the zero of the shifts with a hole unsure by about 0.04 eV, or 8% of a shift of 0.5 eV. In five defects' cells, a cutoff of 600 eV or four k-points moved r²SCAN's shifts by at most 0.01 eV, or 2% of their mean size. Between gases, such shifts were within about 5% of those of PySCF with all electrons, though each metal had only two or three gases. No larger cell was tried, and no second code has repeated a film. Against hydroxyls' measured O 1s shifts in eight crystalline hydroxides and oxyhydroxides, r²SCAN's were 14% (0.16 eV) off on average, mostly too small, which passes our bar of 25%. LAK's and HSE06's were 12% off. In amorphous InGaZnO₄, ZnGa₂O₄ and ZnAl₂O₄, seven separations of O 1s from a metal's line, less the same in that metal's own oxide, were 92% (0.23 eV) off in r²SCAN, which misses that bar, though the sources themselves scatter by 0.1 to 0.3 eV. The shifts of metal–metal bonds in GaSe and InSe had the right sign and were 33% too small, but are too few for a test. No shift at a vacancy or a hydride was checked. Sites with no such form, which can be most of them, give no value. Two sites that lead to one form count once, and a quantity is over those that have it in all its methods. The methods share their atoms, so they can agree on a difference that is only the sample's scatter."], "members": [{"member": "In:Ga:Zn = 5:0:1, cooled at 30 K/ps", "note": "Over 21 values, with a standard error of about 0.09. In 2, the form relaxes to another structure in HSE06. In 12, the form is shallow in r²SCAN, and may ionise in a larger cell. In 2, the form leaves a lasting rearrangement of the film.", "r²SCAN": 0.05, "LAK": 0.03, "HSE06": 0.03}, {"member": "In:Ga:Zn = 4:1:1, cooled at 10 K/ps", "note": "Over 25 values, with a standard error of about 0.10. In 2, the form relaxes to another structure in HSE06. In 6, the form is shallow in r²SCAN, and may ionise in a larger cell. In 3, the form leaves a lasting rearrangement of the film. In 1, the form lies over another that a wider search found at its site.", "r²SCAN": 0.09, "LAK": 0.08, "HSE06": 0.08}, {"member": "In:Ga:Zn = 3:2:1, cooled at 10 K/ps", "note": "Over 32 values, with a standard error of about 0.08. In 3, the form relaxes to another structure in HSE06. In 5, the form is shallow in r²SCAN, and may ionise in a larger cell. In 2, the form leaves a lasting rearrangement of the film.", "r²SCAN": -0.07, "LAK": -0.09, "HSE06": -0.09}, {"member": "In:Ga:Zn = 2:3:1, cooled at 10 K/ps", "note": "Over 32 values, with a standard error of about 0.10. In 1, the form is shallow in r²SCAN, and may ionise in a larger cell. In 3, the form leaves a lasting rearrangement of the film.", "r²SCAN": -0.15, "LAK": -0.16, "HSE06": -0.16}, {"member": "In:Ga:Zn = 1:4:1, cooled at 10 K/ps", "note": "Over 32 values, with a standard error of about 0.10. In 6, the form leaves a lasting rearrangement of the film. In 1, the form is shallow in r²SCAN, and may ionise in a larger cell.", "r²SCAN": -0.12, "LAK": -0.12, "HSE06": -0.12}, {"member": "In:Ga:Zn = 0:5:1, cooled at 10 K/ps", "note": "Over 32 values, with a standard error of about 0.09. In 5, the form leaves a lasting rearrangement of the film.", "r²SCAN": -0.38, "LAK": -0.4, "HSE06": -0.4}], "agreement": {"margin": 0.14, "all methods": {"on_each_member's_sign": {"agree": 2, "disagree": 0, "too_close_to_tell": 4}, "on_each_pair's_order": {"agree": 10, "disagree": 0, "too_close_to_tell": 5}}, "LAK against r²SCAN": {"on_each_member's_sign": {"agree": 2, "disagree": 0, "too_close_to_tell": 4}, "on_each_pair's_order": {"agree": 10, "disagree": 0, "too_close_to_tell": 5}, "mean_difference": -0.0133, "mean_absolute_difference_as_percent_of_the_mean_size": 9.3, "mean_absolute_difference_in_changes_between_members_as_percent_of_their_mean_size": 4.7}, "HSE06 against r²SCAN": {"on_each_member's_sign": {"agree": 2, "disagree": 0, "too_close_to_tell": 4}, "on_each_pair's_order": {"agree": 10, "disagree": 0, "too_close_to_tell": 5}, "mean_difference": -0.0133, "mean_absolute_difference_as_percent_of_the_mean_size": 9.3, "mean_absolute_difference_in_changes_between_members_as_percent_of_their_mean_size": 4.7}}}, {"quantity": "the mean over a film of the Zn 2p shift of the most changed metal within 4 Å at charge +2, with the hole, in eV", "methods_and_checks": ["Plane-wave PAW DFT in VASP 6.6.1, with the potentials In_d, Ga_d_GW, Zn, O and H, at 450 eV, in a periodic amorphous cell of about 72 metal atoms, made self-consistent at the one k-point (¼, ¼, ¼). Each run begins with a rough one in PBEsol, which in a charged cell gives a BRMIX warning, as it starts from neutral atoms. Every run is a single point at a structure that r²SCAN relaxed in our DFT code, in a cell that a learned potential had quenched. A defect's structure is a minimum from a search about one site. It needn't be the lowest there, nor its charge the stable one. The cell has one defect for about 100 O, and a uniform background cancels any charge. Its O are matched to the perfect film's by the least movement, which also names any vacant site, and a distance from the defect is from the nearest of that site and its H. r²SCAN and LAK are meta-GGAs, and HSE06 is a screened hybrid. A shift is a core electron's binding energy, as XPS sees it, less its element's mean in the perfect cell. An initial-state shift has no hole, and is that of the depth of r²SCAN's 1s level, for the metals too. A shift with the hole comes from the cost in total energy of taking an electron from one atom's O 1s, In 3d, Ga 2p or Zn 2p shell and out of the cell, while the valence electrons relax, without spin, and the atoms and the other core electrons are held. That cost less the 1s level's depth is set against its mean over eight O, or two atoms of that metal, drawn at random from the perfect cell, and the difference is added to the initial-state shift. A defect's cell is aligned with the perfect one on the levels of the half of the atoms that lie furthest from the defect. The atoms described are any hydroxyl's O, the nearest metal to any H on metal and, where electrons are trapped, the nearby metal or pair of metals whose spheres gain most s electrons in r²SCAN. Beside an H, those must also match the metals that hold the electrons in our DFT code. If that leaves no O or no metal, the most changed one is added, which is that within 4 Å whose 1s level the defect moves most, up or down. In, Ga and Zn count as bonded to O within 2.65, 2.35 and 2.5 Å, and to H within 2.45, 2.2 and 2.25, and H to O within 1.3. An initial-state shift can have the wrong sign beside a defect: in our first 450 or so defects, r²SCAN's hole added 0.4 to 1.0 eV at a hydroxyl, and took 0.3 to 1.0 eV from a metal with trapped electrons, 0.2 ± 0.1 from a hydride's metal and 0.1 ± 0.2 from an O beside a vacancy. Beside a charged defect that was alone, with no free carriers, the shifts would be roughly 0.2 eV higher for each positive charge and lower for each negative one, which can be 100% of them, and that isn't added. The few drawn atoms leave the zero of the shifts with a hole unsure by about 0.04 eV, or 8% of a shift of 0.5 eV. In five defects' cells, a cutoff of 600 eV or four k-points moved r²SCAN's shifts by at most 0.01 eV, or 2% of their mean size. Between gases, such shifts were within about 5% of those of PySCF with all electrons, though each metal had only two or three gases. No larger cell was tried, and no second code has repeated a film. Against hydroxyls' measured O 1s shifts in eight crystalline hydroxides and oxyhydroxides, r²SCAN's were 14% (0.16 eV) off on average, mostly too small, which passes our bar of 25%. LAK's and HSE06's were 12% off. In amorphous InGaZnO₄, ZnGa₂O₄ and ZnAl₂O₄, seven separations of O 1s from a metal's line, less the same in that metal's own oxide, were 92% (0.23 eV) off in r²SCAN, which misses that bar, though the sources themselves scatter by 0.1 to 0.3 eV. The shifts of metal–metal bonds in GaSe and InSe had the right sign and were 33% too small, but are too few for a test. No shift at a vacancy or a hydride was checked. Sites with no such form, which can be most of them, give no value. Two sites that lead to one form count once, and a quantity is over those that have it in all its methods. The methods share their atoms, so they can agree on a difference that is only the sample's scatter."], "members": [{"member": "In:Ga:Zn = 5:0:1, cooled at 30 K/ps", "note": "Over 6 values, with a standard error of about 0.08. In 1, the form lies over another that a wider search found at its site. In 1, the form leaves a lasting rearrangement of the film.", "r²SCAN": 0.66, "LAK": 0.68, "HSE06": 0.68}, {"member": "In:Ga:Zn = 4:1:1, cooled at 10 K/ps", "note": "Over 7 values, with a standard error of about 0.08. In 2, the form lies over another that a wider search found at its site. In 2, the form leaves a lasting rearrangement of the film.", "r²SCAN": 0.23, "LAK": 0.24, "HSE06": 0.26}, {"member": "In:Ga:Zn = 3:2:1, cooled at 10 K/ps", "note": "Over 9 values, with a standard error of about 0.15. In 5, the form leaves a lasting rearrangement of the film. In 2, the form lies over another that a wider search found at its site.", "r²SCAN": 0.54, "LAK": 0.54, "HSE06": 0.57}, {"member": "In:Ga:Zn = 2:3:1, cooled at 10 K/ps", "note": "Over 4 values, with a standard error of about 0.21. In 2, the form leaves a lasting rearrangement of the film.", "r²SCAN": 0.41, "LAK": 0.41, "HSE06": 0.44}, {"member": "In:Ga:Zn = 1:4:1, cooled at 10 K/ps", "note": "Over 8 values, with a standard error of about 0.14. In 6, the form leaves a lasting rearrangement of the film. In 2, the form lies over another that a wider search found at its site.", "r²SCAN": 0.44, "LAK": 0.45, "HSE06": 0.48}, {"member": "In:Ga:Zn = 0:5:1, cooled at 10 K/ps", "note": "Over 7 values, with a standard error of about 0.17. In 4, the form leaves a lasting rearrangement of the film.", "r²SCAN": 0.42, "LAK": 0.42, "HSE06": 0.44}], "agreement": {"margin": 0.3, "all methods": {"on_each_member's_sign": {"agree": 5, "disagree": 0, "too_close_to_tell": 1}, "on_each_pair's_order": {"agree": 1, "disagree": 0, "too_close_to_tell": 14}}, "LAK against r²SCAN": {"on_each_member's_sign": {"agree": 5, "disagree": 0, "too_close_to_tell": 1}, "on_each_pair's_order": {"agree": 1, "disagree": 0, "too_close_to_tell": 14}, "mean_difference": 0.00667, "mean_absolute_difference_as_percent_of_the_mean_size": 1.5, "mean_absolute_difference_in_changes_between_members_as_percent_of_their_mean_size": null}, "HSE06 against r²SCAN": {"on_each_member's_sign": {"agree": 5, "disagree": 0, "too_close_to_tell": 1}, "on_each_pair's_order": {"agree": 2, "disagree": 0, "too_close_to_tell": 13}, "mean_difference": 0.0283, "mean_absolute_difference_as_percent_of_the_mean_size": 6.3, "mean_absolute_difference_in_changes_between_members_as_percent_of_their_mean_size": null}}}, {"quantity": "the mean over a film of the change from the perfect film in the mean initial-state shift of the O within 4 Å of the defect at charge +2, in eV", "methods_and_checks": ["Plane-wave PAW DFT in VASP 6.6.1, with the potentials In_d, Ga_d_GW, Zn, O and H, at 450 eV, in a periodic amorphous cell of about 72 metal atoms, made self-consistent at the one k-point (¼, ¼, ¼). Each run begins with a rough one in PBEsol, which in a charged cell gives a BRMIX warning, as it starts from neutral atoms. Every run is a single point at a structure that r²SCAN relaxed in our DFT code, in a cell that a learned potential had quenched. A defect's structure is a minimum from a search about one site. It needn't be the lowest there, nor its charge the stable one. The cell has one defect for about 100 O, and a uniform background cancels any charge. Its O are matched to the perfect film's by the least movement, which also names any vacant site, and a distance from the defect is from the nearest of that site and its H. r²SCAN and LAK are meta-GGAs, and HSE06 is a screened hybrid. A shift is a core electron's binding energy, as XPS sees it, less its element's mean in the perfect cell. An initial-state shift has no hole, and is that of the depth of r²SCAN's 1s level, for the metals too. A shift with the hole comes from the cost in total energy of taking an electron from one atom's O 1s, In 3d, Ga 2p or Zn 2p shell and out of the cell, while the valence electrons relax, without spin, and the atoms and the other core electrons are held. That cost less the 1s level's depth is set against its mean over eight O, or two atoms of that metal, drawn at random from the perfect cell, and the difference is added to the initial-state shift. A defect's cell is aligned with the perfect one on the levels of the half of the atoms that lie furthest from the defect. The atoms described are any hydroxyl's O, the nearest metal to any H on metal and, where electrons are trapped, the nearby metal or pair of metals whose spheres gain most s electrons in r²SCAN. Beside an H, those must also match the metals that hold the electrons in our DFT code. If that leaves no O or no metal, the most changed one is added, which is that within 4 Å whose 1s level the defect moves most, up or down. In, Ga and Zn count as bonded to O within 2.65, 2.35 and 2.5 Å, and to H within 2.45, 2.2 and 2.25, and H to O within 1.3. An initial-state shift can have the wrong sign beside a defect: in our first 450 or so defects, r²SCAN's hole added 0.4 to 1.0 eV at a hydroxyl, and took 0.3 to 1.0 eV from a metal with trapped electrons, 0.2 ± 0.1 from a hydride's metal and 0.1 ± 0.2 from an O beside a vacancy. Beside a charged defect that was alone, with no free carriers, the shifts would be roughly 0.2 eV higher for each positive charge and lower for each negative one, which can be 100% of them, and that isn't added. The few drawn atoms leave the zero of the shifts with a hole unsure by about 0.04 eV, or 8% of a shift of 0.5 eV. In five defects' cells, a cutoff of 600 eV or four k-points moved r²SCAN's shifts by at most 0.01 eV, or 2% of their mean size. Between gases, such shifts were within about 5% of those of PySCF with all electrons, though each metal had only two or three gases. No larger cell was tried, and no second code has repeated a film. Against hydroxyls' measured O 1s shifts in eight crystalline hydroxides and oxyhydroxides, r²SCAN's were 14% (0.16 eV) off on average, mostly too small, which passes our bar of 25%. LAK's and HSE06's were 12% off. In amorphous InGaZnO₄, ZnGa₂O₄ and ZnAl₂O₄, seven separations of O 1s from a metal's line, less the same in that metal's own oxide, were 92% (0.23 eV) off in r²SCAN, which misses that bar, though the sources themselves scatter by 0.1 to 0.3 eV. The shifts of metal–metal bonds in GaSe and InSe had the right sign and were 33% too small, but are too few for a test. No shift at a vacancy or a hydride was checked. Sites with no such form, which can be most of them, give no value. Two sites that lead to one form count once, and a quantity is over those that have it in all its methods. The methods share their atoms, so they can agree on a difference that is only the sample's scatter."], "members": [{"member": "In:Ga:Zn = 5:0:1, cooled at 30 K/ps", "note": "Over 34 values, with a standard error of about 0.02. In 8, the form lies over another that a wider search found at its site. In 7, the form leaves a lasting rearrangement of the film. In 1, the form relaxes to another structure in HSE06.", "r²SCAN": 0.17}, {"member": "In:Ga:Zn = 4:1:1, cooled at 10 K/ps", "note": "Over 31 values, with a standard error of about 0.02. In 14, the form leaves a lasting rearrangement of the film. In 5, the form lies over another that a wider search found at its site.", "r²SCAN": 0.21}, {"member": "In:Ga:Zn = 3:2:1, cooled at 10 K/ps", "note": "Over 36 values, with a standard error of about 0.02. In 7, the form lies over another that a wider search found at its site. In 11, the form leaves a lasting rearrangement of the film. In 1, the form relaxes to another structure in HSE06.", "r²SCAN": 0.16}, {"member": "In:Ga:Zn = 2:3:1, cooled at 10 K/ps", "note": "Over 36 values, with a standard error of about 0.02. In 15, the form leaves a lasting rearrangement of the film. In 6, the form lies over another that a wider search found at its site.", "r²SCAN": 0.18}, {"member": "In:Ga:Zn = 1:4:1, cooled at 10 K/ps", "note": "Over 34 values, with a standard error of about 0.02. In 18, the form leaves a lasting rearrangement of the film. In 3, the form lies over another that a wider search found at its site.", "r²SCAN": 0.18}, {"member": "In:Ga:Zn = 0:5:1, cooled at 10 K/ps", "note": "Over 35 values, with a standard error of about 0.03. In 16, the form leaves a lasting rearrangement of the film. In 9, the form lies over another that a wider search found at its site.", "r²SCAN": 0.19}]}, {"quantity": "the mean over a film of the change from the perfect film in the mean initial-state shift of the O within 4 Å of the defect at charge 0, in eV", "methods_and_checks": ["Plane-wave PAW DFT in VASP 6.6.1, with the potentials In_d, Ga_d_GW, Zn, O and H, at 450 eV, in a periodic amorphous cell of about 72 metal atoms, made self-consistent at the one k-point (¼, ¼, ¼). Each run begins with a rough one in PBEsol, which in a charged cell gives a BRMIX warning, as it starts from neutral atoms. Every run is a single point at a structure that r²SCAN relaxed in our DFT code, in a cell that a learned potential had quenched. A defect's structure is a minimum from a search about one site. It needn't be the lowest there, nor its charge the stable one. The cell has one defect for about 100 O, and a uniform background cancels any charge. Its O are matched to the perfect film's by the least movement, which also names any vacant site, and a distance from the defect is from the nearest of that site and its H. r²SCAN and LAK are meta-GGAs, and HSE06 is a screened hybrid. A shift is a core electron's binding energy, as XPS sees it, less its element's mean in the perfect cell. An initial-state shift has no hole, and is that of the depth of r²SCAN's 1s level, for the metals too. A shift with the hole comes from the cost in total energy of taking an electron from one atom's O 1s, In 3d, Ga 2p or Zn 2p shell and out of the cell, while the valence electrons relax, without spin, and the atoms and the other core electrons are held. That cost less the 1s level's depth is set against its mean over eight O, or two atoms of that metal, drawn at random from the perfect cell, and the difference is added to the initial-state shift. A defect's cell is aligned with the perfect one on the levels of the half of the atoms that lie furthest from the defect. The atoms described are any hydroxyl's O, the nearest metal to any H on metal and, where electrons are trapped, the nearby metal or pair of metals whose spheres gain most s electrons in r²SCAN. Beside an H, those must also match the metals that hold the electrons in our DFT code. If that leaves no O or no metal, the most changed one is added, which is that within 4 Å whose 1s level the defect moves most, up or down. In, Ga and Zn count as bonded to O within 2.65, 2.35 and 2.5 Å, and to H within 2.45, 2.2 and 2.25, and H to O within 1.3. An initial-state shift can have the wrong sign beside a defect: in our first 450 or so defects, r²SCAN's hole added 0.4 to 1.0 eV at a hydroxyl, and took 0.3 to 1.0 eV from a metal with trapped electrons, 0.2 ± 0.1 from a hydride's metal and 0.1 ± 0.2 from an O beside a vacancy. Beside a charged defect that was alone, with no free carriers, the shifts would be roughly 0.2 eV higher for each positive charge and lower for each negative one, which can be 100% of them, and that isn't added. The few drawn atoms leave the zero of the shifts with a hole unsure by about 0.04 eV, or 8% of a shift of 0.5 eV. In five defects' cells, a cutoff of 600 eV or four k-points moved r²SCAN's shifts by at most 0.01 eV, or 2% of their mean size. Between gases, such shifts were within about 5% of those of PySCF with all electrons, though each metal had only two or three gases. No larger cell was tried, and no second code has repeated a film. Against hydroxyls' measured O 1s shifts in eight crystalline hydroxides and oxyhydroxides, r²SCAN's were 14% (0.16 eV) off on average, mostly too small, which passes our bar of 25%. LAK's and HSE06's were 12% off. In amorphous InGaZnO₄, ZnGa₂O₄ and ZnAl₂O₄, seven separations of O 1s from a metal's line, less the same in that metal's own oxide, were 92% (0.23 eV) off in r²SCAN, which misses that bar, though the sources themselves scatter by 0.1 to 0.3 eV. The shifts of metal–metal bonds in GaSe and InSe had the right sign and were 33% too small, but are too few for a test. No shift at a vacancy or a hydride was checked. Sites with no such form, which can be most of them, give no value. Two sites that lead to one form count once, and a quantity is over those that have it in all its methods. The methods share their atoms, so they can agree on a difference that is only the sample's scatter."], "members": [{"member": "In:Ga:Zn = 5:0:1, cooled at 30 K/ps", "note": "Over 21 values, with a standard error of about 0.02. In 2, the form relaxes to another structure in HSE06. In 12, the form is shallow in r²SCAN, and may ionise in a larger cell. In 2, the form leaves a lasting rearrangement of the film.", "r²SCAN": 0.06}, {"member": "In:Ga:Zn = 4:1:1, cooled at 10 K/ps", "note": "Over 25 values, with a standard error of about 0.01. In 2, the form relaxes to another structure in HSE06. In 6, the form is shallow in r²SCAN, and may ionise in a larger cell. In 3, the form leaves a lasting rearrangement of the film. In 1, the form lies over another that a wider search found at its site.", "r²SCAN": 0.07}, {"member": "In:Ga:Zn = 3:2:1, cooled at 10 K/ps", "note": "Over 32 values, with a standard error of about 0.02. In 3, the form relaxes to another structure in HSE06. In 5, the form is shallow in r²SCAN, and may ionise in a larger cell. In 2, the form leaves a lasting rearrangement of the film.", "r²SCAN": 0.03}, {"member": "In:Ga:Zn = 2:3:1, cooled at 10 K/ps", "note": "Over 32 values, with a standard error of about 0.02. In 1, the form is shallow in r²SCAN, and may ionise in a larger cell. In 3, the form leaves a lasting rearrangement of the film.", "r²SCAN": 0.02}, {"member": "In:Ga:Zn = 1:4:1, cooled at 10 K/ps", "note": "Over 32 values, with a standard error of about 0.02. In 6, the form leaves a lasting rearrangement of the film. In 1, the form is shallow in r²SCAN, and may ionise in a larger cell.", "r²SCAN": 0.03}, {"member": "In:Ga:Zn = 0:5:1, cooled at 10 K/ps", "note": "Over 32 values, with a standard error of about 0.01. In 5, the form leaves a lasting rearrangement of the film.", "r²SCAN": -0.04}]}, {"quantity": "the mean over a film of the change from the perfect film in the number of the cell's O with an initial-state shift of over +0.8 eV at charge +2", "methods_and_checks": ["Plane-wave PAW DFT in VASP 6.6.1, with the potentials In_d, Ga_d_GW, Zn, O and H, at 450 eV, in a periodic amorphous cell of about 72 metal atoms, made self-consistent at the one k-point (¼, ¼, ¼). Each run begins with a rough one in PBEsol, which in a charged cell gives a BRMIX warning, as it starts from neutral atoms. Every run is a single point at a structure that r²SCAN relaxed in our DFT code, in a cell that a learned potential had quenched. A defect's structure is a minimum from a search about one site. It needn't be the lowest there, nor its charge the stable one. The cell has one defect for about 100 O, and a uniform background cancels any charge. Its O are matched to the perfect film's by the least movement, which also names any vacant site, and a distance from the defect is from the nearest of that site and its H. r²SCAN and LAK are meta-GGAs, and HSE06 is a screened hybrid. A shift is a core electron's binding energy, as XPS sees it, less its element's mean in the perfect cell. An initial-state shift has no hole, and is that of the depth of r²SCAN's 1s level, for the metals too. A shift with the hole comes from the cost in total energy of taking an electron from one atom's O 1s, In 3d, Ga 2p or Zn 2p shell and out of the cell, while the valence electrons relax, without spin, and the atoms and the other core electrons are held. That cost less the 1s level's depth is set against its mean over eight O, or two atoms of that metal, drawn at random from the perfect cell, and the difference is added to the initial-state shift. A defect's cell is aligned with the perfect one on the levels of the half of the atoms that lie furthest from the defect. The atoms described are any hydroxyl's O, the nearest metal to any H on metal and, where electrons are trapped, the nearby metal or pair of metals whose spheres gain most s electrons in r²SCAN. Beside an H, those must also match the metals that hold the electrons in our DFT code. If that leaves no O or no metal, the most changed one is added, which is that within 4 Å whose 1s level the defect moves most, up or down. In, Ga and Zn count as bonded to O within 2.65, 2.35 and 2.5 Å, and to H within 2.45, 2.2 and 2.25, and H to O within 1.3. An initial-state shift can have the wrong sign beside a defect: in our first 450 or so defects, r²SCAN's hole added 0.4 to 1.0 eV at a hydroxyl, and took 0.3 to 1.0 eV from a metal with trapped electrons, 0.2 ± 0.1 from a hydride's metal and 0.1 ± 0.2 from an O beside a vacancy. Beside a charged defect that was alone, with no free carriers, the shifts would be roughly 0.2 eV higher for each positive charge and lower for each negative one, which can be 100% of them, and that isn't added. The few drawn atoms leave the zero of the shifts with a hole unsure by about 0.04 eV, or 8% of a shift of 0.5 eV. In five defects' cells, a cutoff of 600 eV or four k-points moved r²SCAN's shifts by at most 0.01 eV, or 2% of their mean size. Between gases, such shifts were within about 5% of those of PySCF with all electrons, though each metal had only two or three gases. No larger cell was tried, and no second code has repeated a film. Against hydroxyls' measured O 1s shifts in eight crystalline hydroxides and oxyhydroxides, r²SCAN's were 14% (0.16 eV) off on average, mostly too small, which passes our bar of 25%. LAK's and HSE06's were 12% off. In amorphous InGaZnO₄, ZnGa₂O₄ and ZnAl₂O₄, seven separations of O 1s from a metal's line, less the same in that metal's own oxide, were 92% (0.23 eV) off in r²SCAN, which misses that bar, though the sources themselves scatter by 0.1 to 0.3 eV. The shifts of metal–metal bonds in GaSe and InSe had the right sign and were 33% too small, but are too few for a test. No shift at a vacancy or a hydride was checked. Sites with no such form, which can be most of them, give no value. Two sites that lead to one form count once, and a quantity is over those that have it in all its methods. The methods share their atoms, so they can agree on a difference that is only the sample's scatter."], "members": [{"member": "In:Ga:Zn = 5:0:1, cooled at 30 K/ps", "note": "Over 34 values, with a standard error of about 0.19. In 8, the form lies over another that a wider search found at its site. In 7, the form leaves a lasting rearrangement of the film. In 1, the form relaxes to another structure in HSE06.", "r²SCAN": 0.38}, {"member": "In:Ga:Zn = 4:1:1, cooled at 10 K/ps", "note": "Over 31 values, with a standard error of about 0.20. In 14, the form leaves a lasting rearrangement of the film. In 5, the form lies over another that a wider search found at its site.", "r²SCAN": 0.55}, {"member": "In:Ga:Zn = 3:2:1, cooled at 10 K/ps", "note": "Over 36 values, with a standard error of about 0.23. In 7, the form lies over another that a wider search found at its site. In 11, the form leaves a lasting rearrangement of the film. In 1, the form relaxes to another structure in HSE06.", "r²SCAN": 1.36}, {"member": "In:Ga:Zn = 2:3:1, cooled at 10 K/ps", "note": "Over 36 values, with a standard error of about 0.27. In 15, the form leaves a lasting rearrangement of the film. In 6, the form lies over another that a wider search found at its site.", "r²SCAN": 1.22}, {"member": "In:Ga:Zn = 1:4:1, cooled at 10 K/ps", "note": "Over 34 values, with a standard error of about 0.26. In 18, the form leaves a lasting rearrangement of the film. In 3, the form lies over another that a wider search found at its site.", "r²SCAN": 1.15}, {"member": "In:Ga:Zn = 0:5:1, cooled at 10 K/ps", "note": "Over 35 values, with a standard error of about 0.32. In 16, the form leaves a lasting rearrangement of the film. In 9, the form lies over another that a wider search found at its site.", "r²SCAN": 2.14}]}, {"quantity": "the mean over a film of the change from the perfect film in the number of the cell's O with an initial-state shift of over +0.8 eV at charge 0", "methods_and_checks": ["Plane-wave PAW DFT in VASP 6.6.1, with the potentials In_d, Ga_d_GW, Zn, O and H, at 450 eV, in a periodic amorphous cell of about 72 metal atoms, made self-consistent at the one k-point (¼, ¼, ¼). Each run begins with a rough one in PBEsol, which in a charged cell gives a BRMIX warning, as it starts from neutral atoms. Every run is a single point at a structure that r²SCAN relaxed in our DFT code, in a cell that a learned potential had quenched. A defect's structure is a minimum from a search about one site. It needn't be the lowest there, nor its charge the stable one. The cell has one defect for about 100 O, and a uniform background cancels any charge. Its O are matched to the perfect film's by the least movement, which also names any vacant site, and a distance from the defect is from the nearest of that site and its H. r²SCAN and LAK are meta-GGAs, and HSE06 is a screened hybrid. A shift is a core electron's binding energy, as XPS sees it, less its element's mean in the perfect cell. An initial-state shift has no hole, and is that of the depth of r²SCAN's 1s level, for the metals too. A shift with the hole comes from the cost in total energy of taking an electron from one atom's O 1s, In 3d, Ga 2p or Zn 2p shell and out of the cell, while the valence electrons relax, without spin, and the atoms and the other core electrons are held. That cost less the 1s level's depth is set against its mean over eight O, or two atoms of that metal, drawn at random from the perfect cell, and the difference is added to the initial-state shift. A defect's cell is aligned with the perfect one on the levels of the half of the atoms that lie furthest from the defect. The atoms described are any hydroxyl's O, the nearest metal to any H on metal and, where electrons are trapped, the nearby metal or pair of metals whose spheres gain most s electrons in r²SCAN. Beside an H, those must also match the metals that hold the electrons in our DFT code. If that leaves no O or no metal, the most changed one is added, which is that within 4 Å whose 1s level the defect moves most, up or down. In, Ga and Zn count as bonded to O within 2.65, 2.35 and 2.5 Å, and to H within 2.45, 2.2 and 2.25, and H to O within 1.3. An initial-state shift can have the wrong sign beside a defect: in our first 450 or so defects, r²SCAN's hole added 0.4 to 1.0 eV at a hydroxyl, and took 0.3 to 1.0 eV from a metal with trapped electrons, 0.2 ± 0.1 from a hydride's metal and 0.1 ± 0.2 from an O beside a vacancy. Beside a charged defect that was alone, with no free carriers, the shifts would be roughly 0.2 eV higher for each positive charge and lower for each negative one, which can be 100% of them, and that isn't added. The few drawn atoms leave the zero of the shifts with a hole unsure by about 0.04 eV, or 8% of a shift of 0.5 eV. In five defects' cells, a cutoff of 600 eV or four k-points moved r²SCAN's shifts by at most 0.01 eV, or 2% of their mean size. Between gases, such shifts were within about 5% of those of PySCF with all electrons, though each metal had only two or three gases. No larger cell was tried, and no second code has repeated a film. Against hydroxyls' measured O 1s shifts in eight crystalline hydroxides and oxyhydroxides, r²SCAN's were 14% (0.16 eV) off on average, mostly too small, which passes our bar of 25%. LAK's and HSE06's were 12% off. In amorphous InGaZnO₄, ZnGa₂O₄ and ZnAl₂O₄, seven separations of O 1s from a metal's line, less the same in that metal's own oxide, were 92% (0.23 eV) off in r²SCAN, which misses that bar, though the sources themselves scatter by 0.1 to 0.3 eV. The shifts of metal–metal bonds in GaSe and InSe had the right sign and were 33% too small, but are too few for a test. No shift at a vacancy or a hydride was checked. Sites with no such form, which can be most of them, give no value. Two sites that lead to one form count once, and a quantity is over those that have it in all its methods. The methods share their atoms, so they can agree on a difference that is only the sample's scatter."], "members": [{"member": "In:Ga:Zn = 5:0:1, cooled at 30 K/ps", "note": "Over 21 values, with a standard error of about 0.19. In 2, the form relaxes to another structure in HSE06. In 12, the form is shallow in r²SCAN, and may ionise in a larger cell. In 2, the form leaves a lasting rearrangement of the film.", "r²SCAN": 0.24}, {"member": "In:Ga:Zn = 4:1:1, cooled at 10 K/ps", "note": "Over 25 values, with a standard error of about 0.11. In 2, the form relaxes to another structure in HSE06. In 6, the form is shallow in r²SCAN, and may ionise in a larger cell. In 3, the form leaves a lasting rearrangement of the film. In 1, the form lies over another that a wider search found at its site.", "r²SCAN": 0.12}, {"member": "In:Ga:Zn = 3:2:1, cooled at 10 K/ps", "note": "Over 32 values, with a standard error of about 0.14. In 3, the form relaxes to another structure in HSE06. In 5, the form is shallow in r²SCAN, and may ionise in a larger cell. In 2, the form leaves a lasting rearrangement of the film.", "r²SCAN": 0.28}, {"member": "In:Ga:Zn = 2:3:1, cooled at 10 K/ps", "note": "Over 32 values, with a standard error of about 0.21. In 1, the form is shallow in r²SCAN, and may ionise in a larger cell. In 3, the form leaves a lasting rearrangement of the film.", "r²SCAN": -0.06}, {"member": "In:Ga:Zn = 1:4:1, cooled at 10 K/ps", "note": "Over 32 values, with a standard error of about 0.18. In 6, the form leaves a lasting rearrangement of the film. In 1, the form is shallow in r²SCAN, and may ionise in a larger cell.", "r²SCAN": 0.19}, {"member": "In:Ga:Zn = 0:5:1, cooled at 10 K/ps", "note": "Over 32 values, with a standard error of about 0.18. In 5, the form leaves a lasting rearrangement of the film.", "r²SCAN": 0.19}]}, {"quantity": "the mean over a film of the Ga 2p shift of a metal with a share of the trapped electrons at charge 0, with the hole, in eV", "methods_and_checks": ["Plane-wave PAW DFT in VASP 6.6.1, with the potentials In_d, Ga_d_GW, Zn, O and H, at 450 eV, in a periodic amorphous cell of about 72 metal atoms, made self-consistent at the one k-point (¼, ¼, ¼). Each run begins with a rough one in PBEsol, which in a charged cell gives a BRMIX warning, as it starts from neutral atoms. Every run is a single point at a structure that r²SCAN relaxed in our DFT code, in a cell that a learned potential had quenched. A defect's structure is a minimum from a search about one site. It needn't be the lowest there, nor its charge the stable one. The cell has one defect for about 100 O, and a uniform background cancels any charge. Its O are matched to the perfect film's by the least movement, which also names any vacant site, and a distance from the defect is from the nearest of that site and its H. r²SCAN and LAK are meta-GGAs, and HSE06 is a screened hybrid. A shift is a core electron's binding energy, as XPS sees it, less its element's mean in the perfect cell. An initial-state shift has no hole, and is that of the depth of r²SCAN's 1s level, for the metals too. A shift with the hole comes from the cost in total energy of taking an electron from one atom's O 1s, In 3d, Ga 2p or Zn 2p shell and out of the cell, while the valence electrons relax, without spin, and the atoms and the other core electrons are held. That cost less the 1s level's depth is set against its mean over eight O, or two atoms of that metal, drawn at random from the perfect cell, and the difference is added to the initial-state shift. A defect's cell is aligned with the perfect one on the levels of the half of the atoms that lie furthest from the defect. The atoms described are any hydroxyl's O, the nearest metal to any H on metal and, where electrons are trapped, the nearby metal or pair of metals whose spheres gain most s electrons in r²SCAN. Beside an H, those must also match the metals that hold the electrons in our DFT code. If that leaves no O or no metal, the most changed one is added, which is that within 4 Å whose 1s level the defect moves most, up or down. In, Ga and Zn count as bonded to O within 2.65, 2.35 and 2.5 Å, and to H within 2.45, 2.2 and 2.25, and H to O within 1.3. An initial-state shift can have the wrong sign beside a defect: in our first 450 or so defects, r²SCAN's hole added 0.4 to 1.0 eV at a hydroxyl, and took 0.3 to 1.0 eV from a metal with trapped electrons, 0.2 ± 0.1 from a hydride's metal and 0.1 ± 0.2 from an O beside a vacancy. Beside a charged defect that was alone, with no free carriers, the shifts would be roughly 0.2 eV higher for each positive charge and lower for each negative one, which can be 100% of them, and that isn't added. The few drawn atoms leave the zero of the shifts with a hole unsure by about 0.04 eV, or 8% of a shift of 0.5 eV. In five defects' cells, a cutoff of 600 eV or four k-points moved r²SCAN's shifts by at most 0.01 eV, or 2% of their mean size. Between gases, such shifts were within about 5% of those of PySCF with all electrons, though each metal had only two or three gases. No larger cell was tried, and no second code has repeated a film. Against hydroxyls' measured O 1s shifts in eight crystalline hydroxides and oxyhydroxides, r²SCAN's were 14% (0.16 eV) off on average, mostly too small, which passes our bar of 25%. LAK's and HSE06's were 12% off. In amorphous InGaZnO₄, ZnGa₂O₄ and ZnAl₂O₄, seven separations of O 1s from a metal's line, less the same in that metal's own oxide, were 92% (0.23 eV) off in r²SCAN, which misses that bar, though the sources themselves scatter by 0.1 to 0.3 eV. The shifts of metal–metal bonds in GaSe and InSe had the right sign and were 33% too small, but are too few for a test. No shift at a vacancy or a hydride was checked. Sites with no such form, which can be most of them, give no value. Two sites that lead to one form count once, and a quantity is over those that have it in all its methods. The methods share their atoms, so they can agree on a difference that is only the sample's scatter."], "members": [{"member": "In:Ga:Zn = 4:1:1, cooled at 10 K/ps", "note": "Over 8 values, with a standard error of about 0.09. In 1, the form relaxes to another structure in HSE06. In 1, the form lies over another that a wider search found at its site.", "r²SCAN": -0.39, "LAK": -0.44, "HSE06": -0.42}, {"member": "In:Ga:Zn = 3:2:1, cooled at 10 K/ps", "note": "Over 19 values, with a standard error of about 0.05. In 2, the form relaxes to another structure in HSE06. In 2, the form leaves a lasting rearrangement of the film.", "r²SCAN": -0.47, "LAK": -0.5, "HSE06": -0.52}, {"member": "In:Ga:Zn = 2:3:1, cooled at 10 K/ps", "note": "Over 32 values, with a standard error of about 0.05. In 4, the form leaves a lasting rearrangement of the film.", "r²SCAN": -0.35, "LAK": -0.39, "HSE06": -0.38}, {"member": "In:Ga:Zn = 1:4:1, cooled at 10 K/ps", "note": "Over 44 values, with a standard error of about 0.04. In 6, the form leaves a lasting rearrangement of the film.", "r²SCAN": -0.36, "LAK": -0.36, "HSE06": -0.39}, {"member": "In:Ga:Zn = 0:5:1, cooled at 10 K/ps", "note": "Over 58 values, with a standard error of about 0.03. In 10, the form leaves a lasting rearrangement of the film.", "r²SCAN": -0.4, "LAK": -0.42, "HSE06": -0.43}], "agreement": {"margin": 0.13, "all methods": {"on_each_member's_sign": {"agree": 5, "disagree": 0}, "on_each_pair's_order": {"agree": 0, "disagree": 0, "too_close_to_tell": 10}}, "LAK against r²SCAN": {"on_each_member's_sign": {"agree": 5, "disagree": 0}, "on_each_pair's_order": {"agree": 0, "disagree": 0, "too_close_to_tell": 10}, "mean_difference": -0.028, "mean_absolute_difference_as_percent_of_the_mean_size": 7.1, "mean_absolute_difference_in_changes_between_members_as_percent_of_their_mean_size": null}, "HSE06 against r²SCAN": {"on_each_member's_sign": {"agree": 5, "disagree": 0}, "on_each_pair's_order": {"agree": 0, "disagree": 0, "too_close_to_tell": 10}, "mean_difference": -0.034, "mean_absolute_difference_as_percent_of_the_mean_size": 8.6, "mean_absolute_difference_in_changes_between_members_as_percent_of_their_mean_size": null}}}, {"quantity": "the mean over a film of the Ga 2p shift of the most changed metal within 4 Å at charge +2, with the hole, in eV", "methods_and_checks": ["Plane-wave PAW DFT in VASP 6.6.1, with the potentials In_d, Ga_d_GW, Zn, O and H, at 450 eV, in a periodic amorphous cell of about 72 metal atoms, made self-consistent at the one k-point (¼, ¼, ¼). Each run begins with a rough one in PBEsol, which in a charged cell gives a BRMIX warning, as it starts from neutral atoms. Every run is a single point at a structure that r²SCAN relaxed in our DFT code, in a cell that a learned potential had quenched. A defect's structure is a minimum from a search about one site. It needn't be the lowest there, nor its charge the stable one. The cell has one defect for about 100 O, and a uniform background cancels any charge. Its O are matched to the perfect film's by the least movement, which also names any vacant site, and a distance from the defect is from the nearest of that site and its H. r²SCAN and LAK are meta-GGAs, and HSE06 is a screened hybrid. A shift is a core electron's binding energy, as XPS sees it, less its element's mean in the perfect cell. An initial-state shift has no hole, and is that of the depth of r²SCAN's 1s level, for the metals too. A shift with the hole comes from the cost in total energy of taking an electron from one atom's O 1s, In 3d, Ga 2p or Zn 2p shell and out of the cell, while the valence electrons relax, without spin, and the atoms and the other core electrons are held. That cost less the 1s level's depth is set against its mean over eight O, or two atoms of that metal, drawn at random from the perfect cell, and the difference is added to the initial-state shift. A defect's cell is aligned with the perfect one on the levels of the half of the atoms that lie furthest from the defect. The atoms described are any hydroxyl's O, the nearest metal to any H on metal and, where electrons are trapped, the nearby metal or pair of metals whose spheres gain most s electrons in r²SCAN. Beside an H, those must also match the metals that hold the electrons in our DFT code. If that leaves no O or no metal, the most changed one is added, which is that within 4 Å whose 1s level the defect moves most, up or down. In, Ga and Zn count as bonded to O within 2.65, 2.35 and 2.5 Å, and to H within 2.45, 2.2 and 2.25, and H to O within 1.3. An initial-state shift can have the wrong sign beside a defect: in our first 450 or so defects, r²SCAN's hole added 0.4 to 1.0 eV at a hydroxyl, and took 0.3 to 1.0 eV from a metal with trapped electrons, 0.2 ± 0.1 from a hydride's metal and 0.1 ± 0.2 from an O beside a vacancy. Beside a charged defect that was alone, with no free carriers, the shifts would be roughly 0.2 eV higher for each positive charge and lower for each negative one, which can be 100% of them, and that isn't added. The few drawn atoms leave the zero of the shifts with a hole unsure by about 0.04 eV, or 8% of a shift of 0.5 eV. In five defects' cells, a cutoff of 600 eV or four k-points moved r²SCAN's shifts by at most 0.01 eV, or 2% of their mean size. Between gases, such shifts were within about 5% of those of PySCF with all electrons, though each metal had only two or three gases. No larger cell was tried, and no second code has repeated a film. Against hydroxyls' measured O 1s shifts in eight crystalline hydroxides and oxyhydroxides, r²SCAN's were 14% (0.16 eV) off on average, mostly too small, which passes our bar of 25%. LAK's and HSE06's were 12% off. In amorphous InGaZnO₄, ZnGa₂O₄ and ZnAl₂O₄, seven separations of O 1s from a metal's line, less the same in that metal's own oxide, were 92% (0.23 eV) off in r²SCAN, which misses that bar, though the sources themselves scatter by 0.1 to 0.3 eV. The shifts of metal–metal bonds in GaSe and InSe had the right sign and were 33% too small, but are too few for a test. No shift at a vacancy or a hydride was checked. Sites with no such form, which can be most of them, give no value. Two sites that lead to one form count once, and a quantity is over those that have it in all its methods. The methods share their atoms, so they can agree on a difference that is only the sample's scatter."], "members": [{"member": "In:Ga:Zn = 3:2:1, cooled at 10 K/ps", "note": "Over 9 values, with a standard error of about 0.17. In 4, the form leaves a lasting rearrangement of the film. In 2, the form lies over another that a wider search found at its site.", "r²SCAN": 0.33, "LAK": 0.33, "HSE06": 0.36}, {"member": "In:Ga:Zn = 2:3:1, cooled at 10 K/ps", "note": "Over 18 values, with a standard error of about 0.09. In 8, the form leaves a lasting rearrangement of the film. In 2, the form lies over another that a wider search found at its site.", "r²SCAN": 0.37, "LAK": 0.36, "HSE06": 0.4}, {"member": "In:Ga:Zn = 1:4:1, cooled at 10 K/ps", "note": "Over 21 values, with a standard error of about 0.09. In 11, the form leaves a lasting rearrangement of the film. In 1, the form lies over another that a wider search found at its site.", "r²SCAN": 0.39, "LAK": 0.4, "HSE06": 0.43}, {"member": "In:Ga:Zn = 0:5:1, cooled at 10 K/ps", "note": "Over 28 values, with a standard error of about 0.06. In 12, the form leaves a lasting rearrangement of the film. In 9, the form lies over another that a wider search found at its site.", "r²SCAN": 0.49, "LAK": 0.48, "HSE06": 0.53}], "agreement": {"margin": 0.24, "all methods": {"on_each_member's_sign": {"agree": 4, "disagree": 0}, "on_each_pair's_order": {"agree": 0, "disagree": 0, "too_close_to_tell": 6}}, "LAK against r²SCAN": {"on_each_member's_sign": {"agree": 4, "disagree": 0}, "on_each_pair's_order": {"agree": 0, "disagree": 0, "too_close_to_tell": 6}, "mean_difference": -0.0025, "mean_absolute_difference_as_percent_of_the_mean_size": 1.9, "mean_absolute_difference_in_changes_between_members_as_percent_of_their_mean_size": null}, "HSE06 against r²SCAN": {"on_each_member's_sign": {"agree": 4, "disagree": 0}, "on_each_pair's_order": {"agree": 0, "disagree": 0, "too_close_to_tell": 6}, "mean_difference": 0.035, "mean_absolute_difference_as_percent_of_the_mean_size": 8.9, "mean_absolute_difference_in_changes_between_members_as_percent_of_their_mean_size": null}}}, {"quantity": "the mean over a film of the Zn 2p shift of a metal with a share of the trapped electrons at charge 0, with the hole, in eV", "methods_and_checks": ["Plane-wave PAW DFT in VASP 6.6.1, with the potentials In_d, Ga_d_GW, Zn, O and H, at 450 eV, in a periodic amorphous cell of about 72 metal atoms, made self-consistent at the one k-point (¼, ¼, ¼). Each run begins with a rough one in PBEsol, which in a charged cell gives a BRMIX warning, as it starts from neutral atoms. Every run is a single point at a structure that r²SCAN relaxed in our DFT code, in a cell that a learned potential had quenched. A defect's structure is a minimum from a search about one site. It needn't be the lowest there, nor its charge the stable one. The cell has one defect for about 100 O, and a uniform background cancels any charge. Its O are matched to the perfect film's by the least movement, which also names any vacant site, and a distance from the defect is from the nearest of that site and its H. r²SCAN and LAK are meta-GGAs, and HSE06 is a screened hybrid. A shift is a core electron's binding energy, as XPS sees it, less its element's mean in the perfect cell. An initial-state shift has no hole, and is that of the depth of r²SCAN's 1s level, for the metals too. A shift with the hole comes from the cost in total energy of taking an electron from one atom's O 1s, In 3d, Ga 2p or Zn 2p shell and out of the cell, while the valence electrons relax, without spin, and the atoms and the other core electrons are held. That cost less the 1s level's depth is set against its mean over eight O, or two atoms of that metal, drawn at random from the perfect cell, and the difference is added to the initial-state shift. A defect's cell is aligned with the perfect one on the levels of the half of the atoms that lie furthest from the defect. The atoms described are any hydroxyl's O, the nearest metal to any H on metal and, where electrons are trapped, the nearby metal or pair of metals whose spheres gain most s electrons in r²SCAN. Beside an H, those must also match the metals that hold the electrons in our DFT code. If that leaves no O or no metal, the most changed one is added, which is that within 4 Å whose 1s level the defect moves most, up or down. In, Ga and Zn count as bonded to O within 2.65, 2.35 and 2.5 Å, and to H within 2.45, 2.2 and 2.25, and H to O within 1.3. An initial-state shift can have the wrong sign beside a defect: in our first 450 or so defects, r²SCAN's hole added 0.4 to 1.0 eV at a hydroxyl, and took 0.3 to 1.0 eV from a metal with trapped electrons, 0.2 ± 0.1 from a hydride's metal and 0.1 ± 0.2 from an O beside a vacancy. Beside a charged defect that was alone, with no free carriers, the shifts would be roughly 0.2 eV higher for each positive charge and lower for each negative one, which can be 100% of them, and that isn't added. The few drawn atoms leave the zero of the shifts with a hole unsure by about 0.04 eV, or 8% of a shift of 0.5 eV. In five defects' cells, a cutoff of 600 eV or four k-points moved r²SCAN's shifts by at most 0.01 eV, or 2% of their mean size. Between gases, such shifts were within about 5% of those of PySCF with all electrons, though each metal had only two or three gases. No larger cell was tried, and no second code has repeated a film. Against hydroxyls' measured O 1s shifts in eight crystalline hydroxides and oxyhydroxides, r²SCAN's were 14% (0.16 eV) off on average, mostly too small, which passes our bar of 25%. LAK's and HSE06's were 12% off. In amorphous InGaZnO₄, ZnGa₂O₄ and ZnAl₂O₄, seven separations of O 1s from a metal's line, less the same in that metal's own oxide, were 92% (0.23 eV) off in r²SCAN, which misses that bar, though the sources themselves scatter by 0.1 to 0.3 eV. The shifts of metal–metal bonds in GaSe and InSe had the right sign and were 33% too small, but are too few for a test. No shift at a vacancy or a hydride was checked. Sites with no such form, which can be most of them, give no value. Two sites that lead to one form count once, and a quantity is over those that have it in all its methods. The methods share their atoms, so they can agree on a difference that is only the sample's scatter."], "members": [{"member": "In:Ga:Zn = 3:2:1, cooled at 10 K/ps", "note": "Over 5 values, with a standard error of about 0.11.", "r²SCAN": 0.13, "LAK": 0.1, "HSE06": 0.06}, {"member": "In:Ga:Zn = 1:4:1, cooled at 10 K/ps", "note": "Over 4 values, with a standard error of about 0.21. In 1, the form leaves a lasting rearrangement of the film.", "r²SCAN": 0.18, "LAK": 0.14, "HSE06": 0.14}], "agreement": {"margin": 0.29, "all methods": {"on_each_member's_sign": {"agree": 0, "disagree": 0, "too_close_to_tell": 2}, "on_each_pair's_order": {"agree": 0, "disagree": 0, "too_close_to_tell": 1}}, "LAK against r²SCAN": {"on_each_member's_sign": {"agree": 0, "disagree": 0, "too_close_to_tell": 2}, "on_each_pair's_order": {"agree": 0, "disagree": 0, "too_close_to_tell": 1}, "mean_difference": -0.035, "mean_absolute_difference_as_percent_of_the_mean_size": null, "mean_absolute_difference_in_changes_between_members_as_percent_of_their_mean_size": null}, "HSE06 against r²SCAN": {"on_each_member's_sign": {"agree": 0, "disagree": 0, "too_close_to_tell": 2}, "on_each_pair's_order": {"agree": 0, "disagree": 0, "too_close_to_tell": 1}, "mean_difference": -0.055, "mean_absolute_difference_as_percent_of_the_mean_size": null, "mean_absolute_difference_in_changes_between_members_as_percent_of_their_mean_size": null}}}]}